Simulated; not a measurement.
{"material": "amorphous Ta₈₅W₁₅ oxide", "nominal_atomic_percent": {"O": 72.03, "Ta": 23.78, "W": 4.2}, "how_its_cells_were_made": "The learned potential PET-MAD-S 1.6 cooled 6 melts of about 101 atoms (starting temperature 4100 to 4400 K) at 90 to 97 K/ps, with its pressure corrected to DFT's, to 45% of their starting temperature, and then to 300 K in a few ps. VASP, in r²SCAN+rVV10 without spin, then relaxed each glass's atoms and volume at 0 K. Springs kept the hot anions from pairing. So fast a quench leaves more disorder than a real glass has, and the composition may really crystallise or unmix.", "cell": "Number 3 of 6. One cell's values scatter about the glass's.", "atoms_in_the_cell": {"O": 72, "Ta": 24, "W": 4}, "structure": {"method": "A learned potential's quench, last relaxed in r²SCAN+rVV10 by our DFT code.", "cubic_cell_side_angstrom": 11.436, "positions_angstrom": {"O": [[4.44, 8.45, 6.55], [2.95, 11.35, 2.63], [9.18, 4.65, 1.42], [6.45, 1.15, 3.92], [0.45, 10.73, 2.17], [1.76, 1.27, 0.66], [10.04, 1.69, 11.17], [1.12, 8.59, 5.43], [5.67, 9.36, 0.42], [7.92, 3.35, 10.75], [2.28, 4.62, 10.11], [1.5, 2.4, 3.22], [9.1, 5.07, 7.66], [10.25, 3.92, 3.8], [3.97, 6.11, 8.18], [4.42, 2.37, 3.47], [9.76, 1.3, 5.01], [10.12, 4.91, 10.0], [11.15, 1.0, 7.39], [3.01, 9.67, 0.47], [1.67, 6.03, 1.21], [9.27, 8.49, 11.36], [10.87, 6.68, 6.51], [0.85, 0.19, 4.8], [10.73, 9.56, 6.91], [5.34, 11.16, 5.6], [7.34, 3.46, 3.05], [4.0, 11.24, 9.46], [2.37, 1.85, 8.15], [7.12, 8.46, 7.7], [8.37, 2.65, 6.82], [0.65, 2.73, 5.65], [0.68, 9.59, 9.16], [9.43, 9.98, 9.16], [4.66, 2.52, 10.06], [0.52, 8.43, 0.28], [10.98, 8.9, 3.74], [10.8, 10.78, 11.09], [0.83, 6.22, 4.11], [2.03, 8.53, 2.72], [5.9, 3.28, 5.84], [5.04, 9.71, 3.03], [6.39, 5.98, 6.92], [7.0, 7.28, 0.3], [8.88, 8.29, 5.58], [3.2, 3.41, 1.2], [6.53, 3.95, 8.63], [8.11, 4.87, 5.2], [1.95, 7.71, 7.78], [5.0, 0.82, 1.35], [2.11, 10.86, 7.07], [7.33, 6.35, 3.03], [8.37, 10.86, 6.75], [7.75, 10.76, 11.21], [5.12, 1.42, 7.42], [5.37, 5.47, 10.78], [0.73, 5.15, 8.07], [9.63, 6.65, 3.81], [5.89, 3.22, 0.92], [7.79, 1.26, 1.51], [9.71, 7.63, 8.63], [0.15, 3.59, 0.53], [4.1, 7.32, 1.32], [10.61, 1.58, 2.32], [8.7, 1.1, 8.81], [5.28, 8.03, 9.47], [0.28, 6.92, 9.69], [8.02, 9.13, 2.51], [2.96, 7.25, 10.49], [3.0, 9.91, 4.69], [6.32, 8.31, 4.74], [3.21, 1.59, 5.58]], "Ta": [[10.86, 8.65, 10.18], [4.76, 9.56, 4.97], [9.35, 1.05, 6.88], [1.2, 9.93, 3.79], [5.45, 7.4, 7.69], [9.69, 3.71, 11.36], [7.92, 7.88, 3.94], [11.06, 2.3, 4.06], [5.15, 7.33, 11.23], [0.07, 0.63, 0.96], [8.85, 9.11, 7.34], [2.29, 6.29, 8.98], [9.16, 0.11, 10.27], [5.09, 1.68, 5.26], [6.08, 3.77, 10.48], [2.2, 7.93, 0.97], [2.96, 1.83, 2.33], [7.28, 4.23, 6.83], [1.5, 1.21, 6.39], [1.82, 4.38, 0.43], [1.11, 9.34, 7.3], [7.66, 9.02, 0.66], [4.37, 10.46, 1.49], [8.56, 4.85, 3.37]], "W": [[10.53, 5.89, 8.34], [6.46, 2.01, 2.24], [4.0, 1.38, 8.78], [11.16, 7.3, 4.81]]}}, "density": {"method": "The volume that VASP's r²SCAN+rVV10 gave after the learned potential's quench.", "known_error": "It was 4% from the measured density (root mean square) in 45 oxide glasses and dense films.", "g_per_cm3": 6.92}, "thermal_conductivity": {"method": "Calculated by the harmonic theory of Allen and Feldman, in r²SCAN+rVV10 without spin, by our plane-wave PAW DFT code. That relaxed the cell's atoms again at its volume, to 0.003 eV/Å, and found its force constants by perturbation theory, at 500 eV and Γ. They were interpolated to 4×4×4 wavevectors, with the long-ranged forces of the Born charges. A mode's diffusivity sums its couplings to the others by the heat flux, and we gave that sum's delta function a Gaussian's standard deviation of 1.1 meV, which is four spacings of the lower half of the modes. The modes have Bose–Einstein statistics, and the structure is frozen at every temperature. Anharmonicity, the long free paths of sound waves, any electrons' heat and a film's interfaces are left out.", "known_error": "It usually reads low, and it failed its check on films. For about 55 bulk oxide glasses at room temperature, it gave a median 0.8 of the measured value, and 0.65 to 1.1 for eight in ten. About a quarter of those were measured as diffusivities, which we multiplied by our own heat capacities. For 19 oxide and nitride films the median was 0.8 too, but that range was 0.5 to 1.6, and it predicted the changes between one laboratory's films no better than assuming none. In–Zn and In–Ga–Zn oxides read 0.45 to 0.75, and no oxide of Hf or Zr could be checked. Other temperatures are nearly unchecked, and the cold values can be much lower still, as Si₃N₄'s was at 100 K.", "at_300_k_w_per_m_k": 0.637, "along_x_y_and_z_at_300_k_w_per_m_k": [0.615, 0.588, 0.707], "by_temperature_w_per_m_k": {"100 K": 0.349, "150 K": 0.461, "200 K": 0.538, "250 K": 0.595, "300 K": 0.637, "400 K": 0.693, "500 K": 0.727, "600 K": 0.748}}, "dielectric_response": {"method": "Perturbation theory in r²SCAN+rVV10 by our DFT code, on a shifted 2×2×2 mesh, with the ions' part from the harmonic modes at Γ. One soft mode can dominate that part in a cell.", "known_error": "These weren't themselves checked against measurements. In 356 oxide cells both constants were a median 2% above those of a method in VASP, whose static constant erred by about 25% against measured oxides. That one was 1.6 to 1.8 times too high for five of nine films with much La or Zr, and only 0.4 to 0.6 of the four highest measured constants, those of Nb₂O₅, SrTa₂O₆, LaLuO₃ and a bismuth borate.", "electronic_dielectric_constant": 4.07, "static_dielectric_constant": 22.1, "mean_born_charges_e": {"O": -2.45, "Ta": 6.38, "W": 5.76}}, "run_times": ["r²SCAN+rVV10 relaxation, perturbation theory with a field and Allen–Feldman sums in our DFT code (100 atoms): 585 s on 16 vCPUs (AMD EPYC)."]}